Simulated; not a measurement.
{"formula": "Y3SnN", "space_group": "Cmcm", "property": "electric field gradients and quadrupole couplings", "method": {"name": "r²SCAN", "program": "dft", "known_error": "These runs use the DFT code's usual PAW data, as the ground state did."}, "notes": ["The gradients are for atoms at rest. Vzz is the tensor's principal value of largest size. A coupling is the size of eQVzz/h, for the isotope's tabulated quadrupole moment Q (Stone, IAEA, INDC(NDS)-0833, 2021). A site's number counts its element's sites in the structure's order.", "Spin–orbit coupling is left out, which can move the gradients at and beside Sn. In our tests it moved some heavy elements' by next to nothing, and Bi's in Bi₂Se₃ by over half.", "The gradients are those of the magnetic state, whose order, uneven filling of the orbitals or slight distortion can give a site a gradient or an asymmetry that the structure's symmetry forbids. Where it makes a site's atoms differ, the largest is given. An NQR line leaves out the hyperfine field of that order, which would split it."], "caution": "Some of these results are doubtful; see the notes after them.", "structure": {"cell": {"a": 3.666, "b": 12.78, "c": 9.675}, "sites": [["Y", "4c", 0, 0.042, 0.25], ["Y", "8f", 0, 0.3785, 0.0419], ["Sn", "4c", 0, 0.7465, 0.25], ["N", "4a", 0, 0, 0]], "relaxed_in": "r²SCAN", "starting_structure": "a calculated one from the Alexandria database"}, "values": {"sites": {"Y1": {"Vzz_1e21_V_per_m2": 9.84, "asymmetry": 0.73}, "Y2": {"Vzz_1e21_V_per_m2": 4.54, "asymmetry": 0.31}, "Sn": {"Vzz_1e21_V_per_m2": 18.8, "asymmetry": 0.34}, "N": {"Vzz_1e21_V_per_m2": -0.25, "asymmetry": 0.98, "isotope": "14N", "quadrupole_coupling_size_MHz": 0.124, "highest_NQR_line_MHz": 0.123}}}, "ground_state": {"method": "r²SCAN", "program": "dft", "energy_above_hull_meV_per_atom": 77, "magnetic_order": "antiferromagnetic"}, "notes_on_the_results": {"notes": ["At N, a coarser mesh of k-points changes the gradient by 6%.", "By Löwdin's projections in the DFT code, N's p orbital along the axis of Vzz holds 1.42 electrons, and the two across it 1.41 each on average. These counts move charge from anions to cations, so they compare only between sites with like neighbours, and to about 0.03 electron. In our tests an imbalance of under 0.2 electron followed the gradient poorly.", "At Y1, Y2 and Sn, a coarser mesh of k-points may change the gradient by up to a quarter, or by 0.04 × 10²¹ V/m² where it is small.", "Where the asymmetry is near 1, Vzz's sign and axis say little.", "The remaining notes are on the crystal's structure and ground state.", "Another structure of this formula, one built by analogy with a form of Sm₃SnN, in space group Pm-3m, lies 33 meV per atom below the crystal.", "DFT often gives a metal weak moments that the real one lacks, so this one's may not be real."]}, "run_times": {"this_property": ["r²SCAN single point with electric field gradients (20 atoms, 440 k-points, spin-polarised): 69 s on 16 vCPUs (Intel Xeon).", "r²SCAN single point with electric field gradients on a coarser k-mesh as a check (20 atoms, 192 k-points, spin-polarised): 2.0 min on 16 vCPUs (Intel Xeon).", "r²SCAN single point, 2 runs (20 atoms, 216 k-points, spin-polarised): 70 to 85 s each on 16 vCPUs (AMD EPYC).", "Together these used 93 vCPU-minutes."]}}